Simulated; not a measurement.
{"formula": "Ti2PdZn", "space_group": "I4/mmm", "property": "optical response and colour of a metal", "method": {"name": "r²SCAN", "program": "dft", "known_error": "In our tests on 21 metals, its reflectance near 633 nm missed the measured one by 4 percentage points in the median, but by 19 to 28 in copper, TiN and AuAl₂, and in an earlier test by 38 in VN."}, "notes": ["The spectrum is that of independent particles, without local fields or spin–orbit coupling. The free electrons' damping isn't calculated, but taken as 0.1 eV. The transitions between bands are smeared by 0.1 eV, and their lifetimes, which would smooth peaks and dips, are left out.", "A reflectance is a flat surface's at normal incidence, and the colour is that of its mirror reflection in daylight. They and ε are means over polarisations. The film is free-standing and has that mean ε, and the sunlight is AM1.5G. The sphere is far smaller than the wavelength, and a value for a range is a mean over photon energy.", "These are the figures of the magnetic order that is given, and can change much with that order. The plasma energy and colour can be far off if the moments are false.", "The lowest plasmon is taken as the first energy at which ε₁ rises through zero with an ε₂ under 2, or under 5 if that zero is sharp. The strongest peak of energy loss can lie far higher. Over 8 eV ε₁ often grazes zero, so the plasmon can be many eV wide, and another zero could have counted. Its energy hasn't been tested against measurement.", "The remaining notes are on the crystal's structure and ground state.", "r²SCAN can give a metal moments that are too large, or that the real one lacks, and can choose the wrong order."], "values": {"unscreened_plasma_energy_of_free_electrons_eV": 5.45, "least_unscreened_plasma_energy_over_polarisations_eV": 5.13, "polarisation_of_plasmon_and_onset": "none, as they are those of the mean ε", "lowest_plasmon_eV": 13.5, "interband_onset_eV": null, "reflectance_percent": {"450 nm": 48, "550 nm": 50, "633 nm": 51, "650 nm": 51}, "permittivity_at_633_nm": {"ε1": -1.9, "ε2": 14}, "interband_ε2": {"0.5 eV": 67, "0.75 eV": 46, "1 eV": 24, "1.25 eV": 20, "1.5 eV": 17, "2 eV": 14, "3 eV": 13, "5 eV": 7.9}, "plasmonic_quality_−ε1/ε2_at_633_nm": 0.13, "colour_CIELAB": {"L*": 76, "a*": -1, "b*": 2, "C*": 2}, "sunlight_absorbed_by_an_opaque_piece_percent": 38, "daylight_through_a_10_nm_film_percent": 29, "width_of_hyperbolic_range_eV": 0.0, "absorption_of_a_small_sphere_in_water_um2_per_um3": {"400 to 700 nm": 18, "700 to 1350 nm": 6.4}, "mean_interband_ε2_from_800_to_2500_nm": 33}, "structure": {"cell": {"a": 3.931, "c": 7.992}, "sites": [["Ti", "4d", 0, 0.5, 0.25], ["Pd", "2a", 0, 0, 0], ["Zn", "2b", 0, 0, 0.5]], "relaxed_in": "r²SCAN", "starting_structure": "a calculated one from the Open Quantum Materials Database"}, "ground_state": {"method": "r²SCAN", "program": "dft", "energy_above_hull_meV_per_atom": 50, "magnetic_order": "antiferromagnetic"}, "notes_on_the_results": {"notes": ["The free electrons' plasma energy is 5.45 eV (5.6 across c and 5.1 along c). With the transitions between bands, the lowest plasmon lies at 13.50 eV, where the mean ε₁ rises through zero and ε₂, with the free electrons' part, is 1.1. By axis, the lowest plasmons are: none under 8 eV (a zero at 2.11 eV is too damped) across c and 6.81 eV (a zero at 2.53 eV is too damped) along c.", "The mean ε₂ of the transitions between bands is already over 1 at 0.3 eV, the lowest energy that is looked at, so no onset is given. A clear window, in which it stays under 1 just above the plasmon, is looked for only where the plasmon lies under 5 eV.", "At 633 nm, depending on the polarisation, it reflects 53% across c and 47% along c, a contrast of 6 points.", "The absorption of a small sphere of it in water has no strong, clear peak between 0.5 and 5 eV, but rises to 60 μm² per μm³ by 5 eV. The sphere's plasmon needs ε₁ near −3.5 and a small ε₂.", "From 3.87 eV to 5.21 eV, ε₁ is negative for one polarisation and positive for another, and that is the widest of several such stretches. But to count as hyperbolic it has to be larger in size than ε₂ in both, and no such range is 0.05 eV wide. Within that stretch it comes nearest at 4.75 eV, where ε is −2.2 + 8.2i across c and 2.2 + 8.3i along c."]}, "run_times": {"this_property": ["r²SCAN single point with independent-particle optics (8 atoms, 1,728 k-points, 126 bands, k·p interpolation between the k-points, spin-polarised): 92 s on 16 vCPUs (AMD EPYC)."]}}